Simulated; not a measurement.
{"formula": "Ba2Mg(BO3)2", "space_group": "R-3m", "property": "relaxed structure and formation energy", "method": {"name": "r²SCAN", "program": "dft", "known_error": "On oxides and halides in our tests, it missed measured formation enthalpies by 0.07 eV per atom and volumes by 1% on average. Its competing phases and elements may have used one too. Put on one zero, their energies agreed within 0.13 meV per atom in nine of ten, but about one magnetic run in fifty ended in another state."}, "notes": ["A learned potential took the relaxation's first steps, and DFT finished it. No distortion of lower symmetry was looked for, except any that an order of spins or orbitals brings, so the crystal may be unstable against one.", "The hull is built from a list of measured and predicted phases of these elements, in the same method. Most of those were relaxed by a learned potential and then loosely by DFT, which in a few left the potential's cell as it was.", "The formation energy is relative to bcc Ba, hcp Mg, α-rhombohedral B and O₂ molecules.", "Our list of phases has no other structure of this formula, so none was compared.", "The gap in r²SCAN is typically 20 to 30% too narrow, by our tests."], "values": {"formation_energy_eV_per_atom": -3.015, "energy_above_hull_meV_per_atom": 0, "cohesive_energy_eV_per_atom": 6.22, "band_gap_eV": 5.6, "gap_is_direct": false, "least_direct_gap_eV": 5.61, "density_g_per_cm3": 5.05, "volume_Å3_per_atom": 12.45, "magnetic_order": "none", "dimensions_of_bonding": 3, "is_polar": false, "nearest_neighbours_Å": {"B–O": 1.39, "Mg–O": 2.12, "Ba–O": 2.74}, "neighbours": {"Ba": "12 O (6 at 2.74, 3 at 2.98 and 3 at 3.37 Å) [distorted BaO₁₂ cuboctahedron]", "Mg": "6 O at 2.12 Å [MgO₆ octahedron]", "B": "3 O at 1.39 Å", "O": "1 B at 1.39 Å, 1 Mg at 2.12 Å and 4 Ba (2 at 2.74, 1 at 2.98 and 1 at 3.37 Å)"}, "shortest_distances_of_other_pairs_Å": {"Ba–B": 3.08, "Ba–Mg": 3.58, "Ba–Ba": 3.62}, "lowest_mixture_of_other_formulas": [{"formula": "Ba3(BO3)2", "space_group": "C2/c", "share_of_atoms": 0.5, "formation_energy_eV_per_atom": -3.026, "structure_is_from": "our own calculations"}, {"formula": "BaMgB2O5", "space_group": "P2_1/c", "share_of_atoms": 0.409, "formation_energy_eV_per_atom": -2.932, "structure_is_by_analogy": true}, {"formula": "MgO", "space_group": "Fm-3m", "share_of_atoms": 0.091, "formation_energy_eV_per_atom": -2.973, "structure_is_from": "the Materials Project"}], "energy_above_that_mixture_meV_per_atom": -32}, "measured": ["Measured at an unlisted temperature: a = 5.343 Å and c = 16.520 Å (Akella and Keszler, Materials Research Bulletin, 1995; COD 1510685). The relaxed volume is 0.6% larger. In the measured cell, the relaxed fractional coordinates put every atom within 0.01 Å of its measured place.", "Measured: volume 12.38 Å³/atom (diffraction)."], "structure": {"cell": {"a": 5.352, "c": 16.563}, "sites": [["Ba", "6c", 0, 0, 0.2238], ["Mg", "3a", 0, 0, 0], ["B", "6c", 0, 0, 0.4101], ["O", "18h", 0.1495, 0.8505, 0.5908]], "relaxed_in": "r²SCAN", "before_relaxation": {"source": "a measured one from the Crystallography Open Database", "space_group": "R-3m", "cell": {"a": 5.343, "c": 16.52}, "sites": [["Ba", "6c", 0, 0, 0.2241], ["Mg", "3a", 0, 0, 0], ["B", "6c", 0, 0, 0.4099], ["O", "18h", 0.1492, 0.8508, 0.5902]]}}, "notes_on_the_results": {"notes": ["Through its 12 O, Ba shares faces with 6 Ba, 4 Mg and 1 B, edges with 3 B, and corners with 12 Ba and 3 B. Through its 6 O, Mg shares faces with 8 Ba, and corners with 6 B. Through its 3 O, B shares a face with 1 Ba, edges with 3 Ba, and corners with 3 Ba and 3 Mg.", "The relaxed crystal is itself among the listed phases, one from the Materials Project, and the Materials Project or the COD lists a sample in its space group.", "No moments survive from a start with parallel spins.", "The band gap is indirect, from Γ to a point near k = (0.14, 0.02, 0.01). At their nearest, the two edges' k-points lie 0.21 Å⁻¹ apart. The least direct gap lies at Γ. Here k is in the reciprocal axes of the conventional cell."]}, "run_times": {"relaxation_and_ground_state": ["r²SCAN single point, 2 runs (11 atoms): 7 s (320 k-points) and 10 s (108 k-points, spin-polarised) on 4 vCPUs (AMD EPYC).", "r²SCAN relaxation (11 atoms, 108 k-points, 6 steps): 10 s on 4 vCPUs (AMD EPYC).", "r²SCAN single point with band energies, 3 runs (11 atoms, 108 k-points): from 7 s (bands at 19 k-points) to 8 s (bands at 18 k-points) on 4 vCPUs (AMD EPYC), summing to 23 s.", "Together these used 3.3 vCPU-minutes."]}}